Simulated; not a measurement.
{"formula": "Ga(IO3)3", "space_group": "P6_3", "property": "point defect", "of": {"defect": "F on O's site", "site": ["O", "6c", 0.0482, 0.2207, 0.8928]}, "method": {"name": "HSE06 supercell at one k-point, with the atoms held where r²SCAN left them after a search in PBEsol, and corrected for its size", "program": "VASP 6.6.1, with our DFT code for the band gap and the permittivities, and pydefect 0.10.1 for the correction"}, "notes": ["Only the nearest neighbours are listed, so longer bonds may be left out.", "The remaining notes are on the crystal's structure and ground state.", "The gap in r²SCAN is typically 20 to 30% too narrow, by our tests."], "caution": "Some of these results are doubtful; see the notes after them.", "values": {"host_band_gap_eV": 4.91, "stable_charges": [1, -1], "transition_levels": [{"charges": "+1/-1", "above_valence_band_eV": 2.72, "below_conduction_band_eV": 2.19}]}, "structure": {"cell": {"a": 9.128, "c": 5.308}, "sites": [["Ga", "2b", "1/3", "2/3", 0], ["I", "6c", 0.0226, 0.3364, 0.642], ["O", "6c", 0.0482, 0.2207, 0.8928], ["O", "6c", 0.127, 0.5498, 0.7894], ["O", "6c", 0.1915, 0.7128, 0.2283]], "relaxed_in": "r²SCAN", "starting_structure": "a measured one from the Crystallography Open Database"}, "ground_state": {"method": "r²SCAN", "program": "our DFT code", "energy_above_hull_meV_per_atom": 0, "magnetic_order": "none"}, "notes_on_the_results": {"notes": ["Charges from +1 to −1 were calculated, in a supercell of 78 atoms whose images lie 10.6 Å apart. There, at one mean-value k-point, away from Γ, VASP relaxed 13 defect structures with PBEsol, and then, with r²SCAN, the best at each charge that the defect held. A relaxation stops, often at its first step in the second functional, once it is predicted to gain under 4 meV more in the first or 8 meV in the second, and that gain is counted. One that runs out of steps may have up to 50 meV left. The size correction (after Kumagai and Oba) uses a static permittivity of 6.7 to 8.8 by axis. Of three sites it is on the one that is lowest at a charge of +1, by 0.11 and 0.48 eV in PBEsol. Its other charges were started only there, and on another site its levels may differ.", "VASP then ran HSE06 on three of the defect's structures and on the perfect cell, with the atoms held. Those are the states that were stable in r²SCAN or might become so, and the hybrid hasn't tested any other charge. The valence-band top is the perfect cell's highest level, moved by r²SCAN's step from its k-point to the true top, and the gap of 4.9 eV is HSE06's by our DFT code. These values leave out spin–orbit coupling, which narrows the ground state's gap by 0.06 eV.", "As the Fermi level rises through the gap, the defect's charge goes from +1 to −1. (+1/−1) lies 2.72 eV above the valence-band top and 2.19 eV below the conduction-band bottom. It takes more than one electron at once (negative U), and there the charge 0 lies 0.26 eV higher.", "Counting from the valence-band top, the study from r²SCAN's energies, in the same gap, has (+1/−1) at 2.75 eV.", "At a charge of +1, it has 1 I at 1.94 Å, where O had 1 I at 1.79 Å, and lies 0.3 Å off the site. At a charge of −1, it has 1 I at 2.02 Å, where O had 1 I at 1.79 Å (of which 1 I is now 2.97 Å away), and lies 1.1 Å off the site.", "At a charge of 0, HSE06 leaves a force of 0.8 eV/Å, net of any in the perfect cell, on an atom of a localised state that misses being stable by 0.26 eV, so that state might gain up to some tenths of an eV by relaxing.", "HSE06 often makes so wide a gap too narrow, by a few tenths of an eV or, in the widest, by over 2 eV, so levels may lie further from one edge or both than is given, and one just inside the true gap may be missed."], "on_the_method": {"known_error": "Twenty donors' levels were 0.13 eV from measured ones on average, but the eight deeper than 0.1 eV were 0.3 off and the worst 1.2."}}, "run_times": {"this_property": ["Our DFT code, r²SCAN single point (26 atoms, 45 k-points): 16 s on 4 vCPUs (AMD EPYC).", "Our DFT code, HSE06 single point with band energies (26 atoms, 16 k-points, bands at 2 k-points): 63 s on 16 vCPUs (AMD EPYC).", "Our DFT code, r²SCAN single point with band energies (26 atoms, 96 k-points, bands at 4 k-points): 23 s on 4 vCPUs (AMD EPYC).", "Our DFT code, r²SCAN DFPT Γ-point phonons, permittivity and Born charges with their ground state (26 atoms, 45 k-points, further k-points of its own for the field's response): 76 s on 16 vCPUs (AMD EPYC).", "pydefect, finite-size charge corrections, 14 runs: 2 to 3 s each on 4 vCPUs (AMD EPYC), summing to 33 s.", "Its runs, timed or not, include those on the perfect crystal, and the semilocal search for the defect's structures."]}}